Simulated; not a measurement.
{"conductor": "Ru (hcp)", "grain_boundary": "asymmetric 77° boundary (9 -5 -4 -3)/(-3 8 -5 -7)", "guest": "O", "series": ["One O atom in each repeat of the asymmetric 77° boundary (9 -5 -4 -3)/(-3 8 -5 -7) of Ru (hcp)"], "method_of_the_energies": "Plane-wave PAW DFT in our DFT code, at 0 K, without vibrations or spin–orbit coupling. The periodic cell has 204 atoms, and two boundaries about 15 Å apart, which an inversion makes alike. r²SCAN relaxed its atoms (to 0.015 eV/Å, on a coarser mesh, and without the program's test for saddles) and its third vector. The energies are single points on a mesh of 24 k-points in the whole zone, in a single layer along the normal, with a Gaussian smearing of 0.15 eV extrapolated to none, and with the search for lower electronic states on. Those in PBEsol and RPBE are on r²SCAN's structures, scaled evenly to each method's own bulk volume. The plane waves fade out smoothly around 540 eV in r²SCAN, 510 eV in PBEsol and 510 eV in RPBE. The segregation energy is the cost of moving the guest to the boundary from the perfect crystal, so a negative one favours the boundary. In the perfect crystal the guest has the lowest of 3 forms that r²SCAN relaxed, in holes that a learned potential proposed or in an atom's place. That cell is fixed, and has 144 sites and 66 k-points. Any of the host's atoms that are gained or lost count at the bulk's energy. The clean boundary has the same cutoffs and k-points.", "method_of_the_resistance": "Landauer transmission at zero bias between two semi-infinite perfect crystals, from plane-wave PAW DFT in our DFT code, in r²SCAN, PBEsol and LAK (the meta-GGA of Lebeda, Aschebrock and Kümmel), all on one structure. The junction's potential comes from a slab of 306 atoms, with about 15 Å or more of each crystal, k-points that span 38 Å or more, a Gaussian smearing of 0.1 eV and no search for lower electronic states. Each crystal's potential comes from a bulk run of its own. The plane waves fade out smoothly around 540 eV in r²SCAN, 510 eV in PBEsol and 570 eV in LAK. The conductance per area, G, is averaged over the electrons' energies at 300 K, with the atoms at rest, and is summed over 62 inequivalent k-points in r²SCAN, on a fixed mesh of 12×10. With G₁ and G₂ the perfect crystals' ballistic conductances, the specific resistance is 1/G − (1/G₁ + 1/G₂)/2, a formula that takes the arriving electrons' directions to be randomised. 1 fΩ m² is 10⁻¹⁵ Ω m². The junction is one boundary of the periodic cell, cut midway to the next on each side, and not relaxed again. The program's second, refined self-consistent run was left out.", "structure_found_by": "The clean boundary is the lowest that r²SCAN relaxed after a search on learned potentials. The learned potential PET-MAD relaxed one O atom in each of 128 of the boundary's holes, which gave 116 unlike sites that lie within 4 Å of its plane and beside a disturbed atom. This series takes that potential's three lowest, and others spread evenly over its ranks. This one was number 2 from the lowest, and r²SCAN relaxed it, with no annealing. The guests repeat with the cell.", "tests": "For three lone O and C atoms at such boundaries in Ru and Cu, finer meshes at the boundary changed the segregation energy by at most 0.025 eV (2.5%). A finer sum over k-points, with 15 Å of each crystal in place of 11, changed the added resistance by at most 3% of itself. Thicker grains weren't tested with a guest. Without one, grains about 1.7 times as thick changed the resistance by 7% in MoSi2, by 4% in Cu and by under 2% in seven other conductors. On 15 ordered grain boundaries in 11 conductors, 25 Å of each crystal in the slab changed the resistance by at most 0.5%. As a second code, SIESTA with TBtrans repeated 21 of our smaller general boundaries and faults in PBEsol, on the same structures and by the same formula. Of those, 9 had guests, and all were drawn at random. Our DFT code's whole resistance differed from SIESTA's by a median 0.9%, and by at most 19%.", "lab_check": "We found no usable measurement of what a known amount of an impurity adds to a boundary's resistance. On elemental metals' clean boundaries this method missed its lab check, as in earlier studies, since real polycrystals resisted up to several times as much. These energies haven't been compared with measurements.", "geometry": {"chosen": "At random, from the boundaries with unlike planes on the two sides that fit a small periodic cell, are turned by over 15° and lie over 10° from a symmetric one. It stands for a general boundary, but isn't a draw from a real film's.", "lower grain": {"plane": "(9 -5 -4 -3)", "along_x": "[-1 -4 5 -3]"}, "upper grain": {"plane": "(-3 8 -5 -7)", "along_x": "[-4 -1 5 -3]"}, "disorientation_deg": 77, "that_smallest_equivalent_rotation's_axis_from_the_boundary's_normal_deg": 36, "largest_strain_of_either_grain_in_the_plane_percent": 0.14, "r²SCAN_lattice_constants_A": [2.704, 2.704, 4.262]}, "guests_per_nm2": 1.09, "segregation_energy_eV": {"r²SCAN": -2.33, "PBEsol": -2.43, "RPBE": -2.21}, "resistance": {"r²SCAN": {"specific_resistance_fOhm_m2": 0.757, "conductance_per_fOhm_m2": 0.7222, "perfect_crystal's_ballistic_conductance_per_fOhm_m2": {"lower grain": 1.53, "upper grain": 1.66}, "percent_of_channels_reflected": {"lower grain": 52.9, "upper grain": 56.4}, "percent_that_must_reflect_for_want_of_a_channel_at_the_same_wavevector_of_this_cell": {"lower grain": 1.0, "upper grain": 8.0}, "change_in_the_resistance_on_every_other_k_point_percent": -1.0}, "PBEsol": {"specific_resistance_fOhm_m2": 0.755, "conductance_per_fOhm_m2": 0.7215, "perfect_crystal's_ballistic_conductance_per_fOhm_m2": {"lower grain": 1.53, "upper grain": 1.65}, "percent_of_channels_reflected": {"lower grain": 52.7, "upper grain": 56.2}, "percent_that_must_reflect_for_want_of_a_channel_at_the_same_wavevector_of_this_cell": {"lower grain": 1.0, "upper grain": 8.0}, "change_in_the_resistance_on_every_other_k_point_percent": -0.9}, "LAK": {"specific_resistance_fOhm_m2": 0.768, "conductance_per_fOhm_m2": 0.7168, "perfect_crystal's_ballistic_conductance_per_fOhm_m2": {"lower grain": 1.53, "upper grain": 1.66}, "percent_of_channels_reflected": {"lower grain": 53.3, "upper grain": 56.8}, "percent_that_must_reflect_for_want_of_a_channel_at_the_same_wavevector_of_this_cell": {"lower grain": 1.0, "upper grain": 9.0}, "change_in_the_resistance_on_every_other_k_point_percent": -0.8}}, "its_range_across_methods_as_percent_of_their_mean": 1.7, "resistivity_that_one_such_boundary_across_a_line_every_10_nm_would_add_uOhm_cm": {"r²SCAN": 7.57, "PBEsol": 7.55, "LAK": 7.68}, "the_clean_boundary": {"r²SCAN_energy_J_m2": 1.85, "specific_resistance_fOhm_m2": {"r²SCAN": 0.704, "PBEsol": 0.706, "LAK": 0.713}}, "added_resistance": {"fOhm_m2": {"r²SCAN": 0.053, "PBEsol": 0.049, "LAK": 0.055}, "as_percent_of_the_clean": {"r²SCAN": 7.5, "PBEsol": 6.9, "LAK": 7.7}, "agreement": "Every method has the resistance rise.", "fOhm_m2_on_every_other_k_point": {"r²SCAN": 0.053, "PBEsol": 0.048, "LAK": 0.055}}, "the_boundary": {"about": "In r²SCAN, against the perfect crystal with as many atoms. An atom is disturbed if its dozen or so nearest neighbours lie, as a root mean square, over 0.26 Å from their places on either side. Those counts, the distances and the holes are of the host's atoms alone. A guest's neighbours reach to 1.25 times its shortest bond to another element, allowing for the atoms' sizes.", "guests": [{"height_over_the_boundary's_plane_A": -0.5, "neighbours_A": [["Ru", 2.01], ["Ru", 2.11], ["Ru", 2.13], ["Ru", 2.18]], "Voronoi_volume_A3": 12.5, "Bader_charge_e": -0.98}], "the_guest_in_the_bulk": {"sort": "an added atom", "neighbours_A": [["Ru", 1.88], ["Ru", 1.91], ["Ru", 1.91], ["Ru", 1.91]], "Voronoi_volume_A3": 9.9, "Bader_charge_e": -0.98}, "farthest_that_a_host_atom_moved_A": 0.97, "with_the_guests": {"repeat's_area_A2": 92.0, "excess_volume_A3_per_A2": 0.33, "disturbed_atoms_per_nm2": 32.6, "thickness_of_their_layer_A": 4.9, "change_in_pairs_within_3.24_A_per_nm2": {"Ru–Ru": -19.6}, "shortest_distances_A": {"Ru–Ru": {"here": 2.34, "in_the_bulk": 2.64}}, "roomiest_hole's_distance_to_its_atoms_A": {"here": 2.26, "in_the_bulk": 1.89}}, "clean": {"repeat's_area_A2": 92.0, "excess_volume_A3_per_A2": 0.25, "disturbed_atoms_per_nm2": 32.6, "thickness_of_their_layer_A": 5.1, "change_in_pairs_within_3.24_A_per_nm2": {"Ru–Ru": -18.5}, "shortest_distances_A": {"Ru–Ru": {"here": 2.28, "in_the_bulk": 2.64}}, "roomiest_hole's_distance_to_its_atoms_A": {"here": 2.13, "in_the_bulk": 1.89}}}, "structure": {"repeat_in_the_plane_A": [[8.3278, 0.0, 0.0], [-1.3171, 11.0508, 0.0]], "lower_crystal": {"fills_the_heights_below_A": 0.0, "vectors_A": [[8.3278, 0.0, 0.0], [-1.3171, 11.0508, 0.0], [3.945, -2.4985, 0.2934]], "atoms_A": [["Ru", 4.272, 11.716, -1.051], ["Ru", 3.614, 9.329, -0.122]]}, "atoms_between_A": [["Ru", 3.399, 1.715, 0.139], ["Ru", -0.767, 6.834, 0.152], ["Ru", 6.024, 10.277, 0.404], ["Ru", 3.179, 4.328, 0.469], ["Ru", 1.643, 7.781, 0.693], ["Ru", 7.118, 1.83, 0.761], ["Ru", 5.583, 5.268, 0.991], ["Ru", 1.419, 10.388, 1.057], ["Ru", 1.205, 2.773, 1.306], ["Ru", 5.37, 7.883, 1.321], ["Ru", 5.148, 0.273, 1.602], ["Ru", 0.988, 5.384, 1.639], ["Ru", -0.551, 8.831, 1.874], ["Ru", 4.936, 2.888, 1.947], ["Ru", 3.391, 6.324, 2.187], ["Ru", 0.554, 0.405, 2.248], ["Ru", 7.35, 3.824, 2.506], ["Ru", 3.161, 8.934, 2.509], ["Ru", 7.111, 6.446, 2.747], ["Ru", 2.964, 1.349, 2.809], ["Ru", 5.583, 9.893, 3.022], ["Ru", 2.735, 3.948, 3.095], ["Ru", 1.192, 7.391, 3.367], ["Ru", 6.713, 1.467, 3.396], ["Ru", 5.126, 4.862, 3.651], ["Ru", 0.984, 10.016, 3.668], ["Ru", 4.92, 7.488, 3.969], ["Ru", 0.789, 2.364, 3.986], ["Ru", 3.414, 10.97, 4.16], ["Ru", 0.586, 4.962, 4.309], ["Ru", 7.306, 8.472, 4.486], ["Ru", 4.574, 2.486, 4.659], ["Ru", 2.922, 5.982, 4.812], ["Ru", 0.143, 0.013, 4.874], ["Ru", 2.724, 8.613, 5.117], ["Ru", 6.939, 3.465, 5.171], ["Ru", 6.7, 6.021, 5.256], ["Ru", 2.563, 0.921, 5.503], ["Ru", 5.118, 9.518, 5.526], ["Ru", 2.363, 3.506, 5.67], ["Ru", 0.722, 6.997, 5.946], ["Ru", 6.336, 1.092, 5.981], ["Ru", 0.408, 9.614, 6.304], ["Ru", 4.808, 4.563, 6.345], ["O", 2.307, 10.271, 6.352], ["Ru", 4.306, 7.125, 6.608], ["Ru", 0.487, 1.994, 6.721], ["Ru", 0.193, 4.626, 7.032], ["Ru", 6.123, 8.931, 7.56], ["Ru", 6.645, 6.372, 7.569], ["Ru", 4.56, 2.197, 7.578], ["Ru", 3.921, 10.627, 7.699], ["Ru", 2.108, 6.529, 7.977], ["Ru", 2.662, 3.957, 8.005], ["Ru", -0.621, 10.782, 8.305], ["Ru", 0.078, 8.167, 8.333], ["Ru", 6.979, 1.41, 8.471], ["Ru", 6.399, 3.968, 8.509], ["Ru", 4.421, 5.73, 8.813], ["Ru", 3.806, 8.286, 8.874], ["Ru", 2.437, 1.574, 9.045], ["Ru", 1.808, 10.045, 9.109], ["Ru", 0.458, 3.281, 9.331], ["Ru", -0.142, 5.827, 9.482], ["Ru", 5.531, 10.204, 9.735], ["Ru", 6.207, 7.611, 9.793], ["Ru", 4.826, 0.859, 9.968], ["Ru", 4.212, 3.392, 10.021], ["Ru", 2.242, 5.164, 10.297], ["Ru", 1.611, 7.716, 10.337], ["Ru", 0.255, 0.976, 10.611], ["Ru", -0.396, 9.461, 10.616], ["Ru", 6.61, 2.702, 10.838], ["Ru", 5.974, 5.232, 10.889], ["Ru", 4.003, 7.004, 11.171], ["Ru", 3.331, 9.58, 11.217], ["Ru", 2.668, 0.263, 11.395], ["Ru", 2.018, 2.802, 11.451], ["Ru", 0.052, 4.548, 11.74], ["Ru", -0.601, 7.128, 11.823], ["Ru", 5.736, 8.882, 12.062], ["Ru", 6.394, 0.392, 12.09], ["Ru", 4.423, 2.13, 12.323], ["Ru", 3.771, 4.681, 12.379], ["Ru", 1.803, 6.424, 12.636], ["Ru", 1.143, 8.995, 12.68], ["Ru", -0.841, 10.745, 12.919], ["Ru", -0.175, 2.233, 12.957], ["Ru", 6.182, 3.975, 13.202], ["Ru", 5.527, 6.53, 13.262], ["Ru", 3.549, 8.284, 13.507], ["Ru", 2.887, 10.847, 13.537], ["Ru", 2.233, 1.54, 13.787], ["Ru", 1.575, 4.095, 13.837], ["Ru", -0.397, 5.839, 14.094], ["Ru", 7.273, 8.404, 14.148], ["Ru", 5.299, 10.15, 14.391], ["Ru", 5.958, 1.653, 14.431], ["Ru", 3.987, 3.395, 14.674], ["Ru", 3.329, 5.956, 14.727], ["Ru", 1.352, 7.707, 14.974], ["Ru", 0.694, 10.265, 15.015]], "upper_crystal": {"fills_the_heights_above_A": 15.14, "vectors_A": [[-8.3278, 0.0, 0.0], [1.3171, -11.0508, 0.0], [-2.6312, 4.303, 0.2932]], "atoms_A": [["Ru", 0.696, 10.26, 15.018], ["Ru", -0.834, 10.732, 12.916]]}}, "run_times": ["relaxations of the guest in the boundary's holes, on the learned potential PET-MAD (204 atoms): 318 s on 32 vCPUs (Intel Xeon).", "r²SCAN relaxation of the boundary with its guest, in our DFT code (204 atoms): 20 s on one H200.", "r²SCAN single points of the grains' perfect crystals, in our DFT code, 2 runs (2 atoms): 6 to 12 s each on one H200.", "r²SCAN relaxation of the clean boundary, in our DFT code (202 atoms): 14 s on one H200.", "relaxations of the guest in the perfect crystal's holes, on the learned potential PET-MAD (145 atoms): 95 s on 16 vCPUs (Intel Xeon).", "r²SCAN relaxation of the guest in the perfect crystal, in our DFT code, 3 runs (144 to 145 atoms): 184 to 344 s each on 16 vCPUs (AMD EPYC).", "r²SCAN single point of the perfect supercell, in our DFT code (144 atoms): 56 s on 16 vCPUs (AMD EPYC).", "r²SCAN single point of the guest in the perfect crystal, in our DFT code (145 atoms): 90 s on one H200.", "r²SCAN single point of the perfect supercell, in our DFT code (144 atoms): 72 s on one H200.", "PBEsol relaxation of the bulk, in our DFT code (2 atoms): 8 s on 16 vCPUs (AMD EPYC).", "PBEsol single point of the guest in the perfect crystal, in our DFT code (145 atoms): 56 s on one H200.", "PBEsol single point of the perfect supercell, in our DFT code (144 atoms): 40 s on one H200.", "RPBE relaxation of the bulk, in our DFT code (2 atoms): 9 s on 16 vCPUs (AMD EPYC).", "RPBE single point of the guest in the perfect crystal, in our DFT code (145 atoms): 57 s on one H200.", "RPBE single point of the perfect supercell, in our DFT code (144 atoms): 44 s on one H200.", "r²SCAN single point of the bicrystal with its guests, in our DFT code (204 atoms): 89 s on one H200.", "PBEsol single point of the bicrystal with its guests, in our DFT code (204 atoms): 44 s on one H200.", "PBEsol single points of the grains' perfect crystals, in our DFT code (2 atoms): 9 s on one H200.", "RPBE single point of the bicrystal with its guests, in our DFT code (204 atoms): 44 s on one H200.", "RPBE single points of the grains' perfect crystals, in our DFT code (2 atoms): 10 s on one H200.", "r²SCAN single point of the bicrystal, in our DFT code (202 atoms): 90 s on one H100.", "PBEsol single point of the bicrystal, in our DFT code (202 atoms): 56 s on one H200.", "RPBE single point of the bicrystal, in our DFT code (202 atoms): 45 s on one H200.", "r²SCAN transmission in our DFT code, 2 runs (305 to 306 atoms): 259 to 269 s each on one H200.", "PBEsol transmission in our DFT code, 2 runs (305 to 306 atoms): 231 to 234 s each on one H200.", "LAK transmission in our DFT code, 2 runs (305 to 306 atoms): 287 to 309 s each on one H200.", "r²SCAN relaxation of the boundary with its guests taken out again, in our DFT code (202 atoms): 33 s on one H200."]}